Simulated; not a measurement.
{"formula": "CoRhPd", "space_group": "Cmcm", "property": "magnetocrystalline anisotropy and orbital moments", "method": {"name": "r²SCAN with spin–orbit coupling, in the projected form, by second variation, summed by tetrahedra", "program": "dft", "known_error": "On 20 ferromagnetic metals in our tests, given their measured structures and orders, it had the measured easy direction for 16 and the anisotropy constant within a factor of two for 10, but another order can reverse its sign. r²SCAN has no unique form for spins that can tilt. On 60 random magnets with small cells, in the DFT code but with smearing, older PAW data and coarser k-meshes, the spin–orbit part in its multicollinear form, which we trust less, differed from the projected form's by a median of 21%, and had the other sign for 6. In the projected form, second variation came within 10% of self-consistent runs for 56 of the 58 of those that had both."}, "notes": ["The anisotropy field is 2K/M, the magnetic hardness is √(K/μ₀M²), and the bound on the energy product is for a coercivity as large as that field.", "The anisotropy is for 0 K, and includes the dipolar energy. We haven't tested the orbital moments against measurements.", "The remaining notes are on the crystal's structure and ground state.", "r²SCAN puts the magnetic metals Cr, Fe and Co too low in energy beside many of their compounds, so one that has been made can seem unstable, most of all where that element is among its competing phases.", "r²SCAN can give a metal moments that are too large, or that the real one lacks, and can choose the wrong order."], "caution": "The crystal's structure or ground state is in some doubt; see the notes after the results.", "values": {"anisotropy_constant_MJ_per_m3": 2.03, "anisotropy_energy_meV_per_magnetic_atom": 0.51, "easy_axis": "b", "hard_axis": "a", "direction_is_clear_of_the_k_point_error": true, "anisotropy_field_T": 5.1, "magnetic_hardness_parameter": 1.6, "bound_on_the_energy_product_kJ_per_m3": 199, "spin_magnetisation_T": 1.0, "orbital_moments_μB": {"spins along b": {"Co": 0.092, "Rh": 0.071, "Pd": 0.033}, "spins along c": {"Co": 0.086, "Rh": 0.074, "Pd": 0.035}}}, "structure": {"cell": {"a": 2.68, "b": 15.226, "c": 3.955}, "sites": [["Co", "4c", 0, 0.0401, 0.25], ["Rh", "4c", 0, 0.3946, 0.25], ["Pd", "4c", 0, 0.205, 0.25]], "relaxed_in": "r²SCAN", "starting_structure": "a calculated one from the Alexandria database"}, "ground_state": {"method": "r²SCAN", "program": "dft", "energy_above_hull_meV_per_atom": 20, "magnetic_order": "ferromagnetic", "kind_of_order_is_decided_in_this_method": false}, "notes_on_the_results": {"notes": ["Spin–orbit coupling is added to the collinear state by second variation. In r²SCAN the spin moments within atomic spheres are Co 2.23, Rh 1.06, Pd 0.33 μB. The magnetic atoms are taken to be those of Co.", "The easiest direction is b. Spins along c cost 0.51 meV per magnetic atom more, and along a, the hardest, 1.46. The barrier between the first two is K = 2.03 MJ/m³, to within about 0.12 from the k-points and how they are summed.", "In meV per magnetic atom, the energy along c less that along b is made of +0.55 from spin–orbit coupling in second variation with smearing, +0.00 from removing the smearing and −0.05 from the dipolar fields between the atoms (without a sample's shape). Half the change in each element's spin–orbit energy is Co +0.11, Rh +0.43, Pd +0.02. That splits what two elements cause together equally between them, and would add up to the first part if second order were exact.", "Orbital moments are means over a site's atoms, projected on orthogonalised (Löwdin) atomic orbitals, in second variation, and positive where parallel to the atom's spin.", "The dipolar part is summed over the spin density of the run without spin–orbit coupling. It leaves out each atom's field on itself, taking an atom to be all the points that lie nearest to it.", "In its projected form, r²SCAN sees the spin density only along the direction that is being tested, so a tilt of the spins away from that direction has no exchange field.", "The finest k-mesh has 6,000 points. The directions' energies are summed on it by tetrahedra, which have no smearing but converge more slowly with the k-mesh. The density, the spin and orbital moments and the elements' shares have a Gaussian smearing of 0.1 eV. The PAW data and the cutoff, of 561 eV, are the defaults of the DFT code.", "The remaining notes are on the crystal's structure and ground state.", "The magnetic order is undecided, since the lowest states are too close to rank with confidence.", "The ground state leaves out spin–orbit coupling, which is strong on Rh, and can change or remove the moments, and with them the order and any gap."]}, "run_times": {"this_property": ["r²SCAN single point (6 atoms, 750 k-points, spin-polarised): 51 s on 4 vCPUs (Intel Xeon).", "NumPy and SciPy, dipolar sum over the spin density: 4 s on 4 vCPUs (Intel Xeon).", "r²SCAN single point with force-theorem magnetic anisotropy, continued from the converged state (6 atoms, 750 k-points, 6,000-point k-mesh for the non-self-consistent bands, spin-polarised): 6.3 min on 4 vCPUs (Intel Xeon).", "Together these used 29 vCPU-minutes."]}}